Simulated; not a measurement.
{"formula": "CaSc2S4", "space_group": "Fd-3m", "property": "refractive index and optical absorption", "method": {"name": "r²SCAN by independent particles, moved to HSE06's gap, without excitons, local fields, phonons or spin–orbit coupling", "program": "dft", "known_error": "In our tests on 54 crystals with direct gaps over 1.2 eV, it missed the refractive index measured below the gap by 3% on average, while Abbe numbers were about a quarter too high, and absorption near the edge was often only half the measured."}, "notes": ["The onsets share the error of HSE06's gap. In our tests on 150 semiconductors to which it gave 1 to 4 eV, HSE06 missed the measured gap by 0.3 eV on average, and was up to about 1 eV too narrow in ionic ones.", "The remaining notes are on the crystal's structure and ground state.", "The gap in r²SCAN is typically 20 to 30% too narrow, by our tests."], "structure": {"origin_choice": 2, "cell": {"a": 11.017}, "sites": [["Ca", "8a", 0.125, 0.125, 0.125], ["Sc", "16d", 0.5, 0.5, 0.5], ["S", "32e", 0.2643, 0.2643, 0.2643]], "relaxed_in": "r²SCAN", "starting_structure": "a guess, made by putting other elements into another crystal's structure, and relaxing or resizing it with learned potentials"}, "values": {"refractive_index_at_long_wavelengths": 2.3, "electronic_permittivity": 5.31, "refractive_index_at_589_nm": 2.44, "abbe_number": 12, "onset_of_direct_absorption_at_1_per_μm_eV": 3.24, "onset_above_band_gap_eV": 0.18, "onset_of_direct_absorption_at_10_per_μm_eV": 3.67, "direct_absorption_at_589_nm_per_μm": 0, "efficiency_of_an_ideal_solar_cell_0.5_μm_thick_by_direct_absorption_percent": 2.7}, "ground_state": {"method": "r²SCAN", "program": "dft", "energy_above_hull_meV_per_atom": 75, "magnetic_order": "none"}, "notes_on_the_results": {"notes": ["Every transition is moved up by 0.74 eV, which makes the least direct gap 3.06 eV, as in HSE06. That is also its band gap.", "The transition across r²SCAN's least direct gap, at Γ, is weak: its Kane energy 2|p|²/m is 0.20 eV, as a mean over polarisations. Several states lie at each end, and the Kane energy is summed over those at one end. The first transition at that point whose mean Kane energy is 1 eV or more lies 0.67 eV higher.", "Up to 10 eV, the mean ε₂, smoothed by 0.1 eV, has peaks of 6.3 at 4.1 eV, 9.9 at 5.8 eV and 7.0 at 7.4 eV.", "Sunlight (AM1.5G) offers 1.5 mA/cm² above the band gap of 3.06 eV, of which a film 500 nm thick on a mirror, with no reflection at its front, absorbs 1.1. With only the radiative loss of a perfect absorber with that gap, a film's efficiency would be 2.7%.", "The remaining notes are on the crystal's structure and ground state.", "The crystal lies 75 meV per atom above another structure of this formula, a measured one (COD 2106988) in space group Pnma."]}, "run_times": {"this_property": ["HSE06 single point with band energies (14 atoms, 3×3×3 k-mesh, bands at 3 k-points): 13 s on 16 vCPUs (AMD EPYC).", "r²SCAN single point with independent-particle optics (14 atoms, 4×4×4 k-mesh, 148 bands, k·p interpolation between the k-points): 27 s on 4 vCPUs (AMD EPYC).", "r²SCAN single point with independent-particle optics (14 atoms, 4×4×4 k-mesh, 1 k-point for the optics, 55 empty bands): 9 s on 4 vCPUs (AMD EPYC).", "Together these used 5.9 vCPU-minutes."]}}